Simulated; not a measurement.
{"formula": "Cs2FeSe2", "space_group": "Ibam", "property": "effective masses", "method": {"name": "r²SCAN+rVV10 without spin–orbit coupling or phonons, as the bare bands' conductivity masses, averaged over each edge's carriers at 300 K", "program": "The DFT code and BoltzTraP2 26.3.1", "known_error": "We have no test on magnets or on bands as narrow as its holes', whose masses depend strongly on the functional, and whose real carriers often hop as small polarons."}, "notes": ["A carrier's mass is the harmonic mean over directions.", "The distance to the next band is the least at one k-point, among the states within 0.1 eV of the edge.", "A density-of-states mass is that of one band with both spins which would hold as many carriers.", "The moments are held in their order, which a real crystal may have lost at 300 K. Another order, even of nearly the same energy, can halve or double a heavy mass.", "Values are capped at 50 mₑ. A heavier mass is only rough, and the interpolation's noise can make it far too light.", "Coordinates of k are in the reciprocal axes of the conventional cell.", "The remaining notes are on the crystal's structure and ground state.", "Without a U, the gap in r²SCAN+rVV10 of a compound with moments on an open d shell can be several times too narrow.", "r²SCAN+rVV10 can choose the wrong magnetic order, or give one to a crystal that really has none.", "r²SCAN puts the magnetic metals Cr, Fe and Co too low in energy beside many of their compounds, so this crystal's energy above the hull may be too high."], "caution": "Some of these results are doubtful; see the notes after them.", "structure": {"cell": {"a": 7.502, "b": 14.298, "c": 6.425}, "sites": [["Cs", "8j", 0.1631, 0.3507, 0], ["Fe", "4a", 0, 0, 0.25], ["Se", "8j", 0.1752, 0.0947, 0]], "relaxed_in": "r²SCAN+rVV10", "starting_structure": "a calculated one from the Alexandria database"}, "values": {"electron_mass_mₑ": 2.3, "electron_masses_by_direction_mₑ": {"along c": 1.0, "along b": 4.6, "along a": 6.9}, "electron_density_of_states_mass_mₑ": 1.3, "effective_density_of_conduction_states_at_300_K_per_cm3": 3.8e+19, "conduction_bottom_at": "zone-boundary point k = (0, 1, 0)", "distance_to_the_next_conduction_band_of_its_spin_eV": 0.06, "distance_to_the_conduction_bottom_of_the_other_spin_eV": 0.67, "hole_mass_mₑ": 33, "hole_masses_by_direction_mₑ": {"along a": 16, "along c": 45, "along b": "over 50"}, "hole_density_of_states_mass_mₑ": 15, "effective_density_of_valence_states_at_300_K_per_cm3": 1.4e+21, "valence_top_at": "Γ", "distance_to_the_next_valence_band_of_its_spin_eV": 0.0, "distance_to_the_valence_top_of_the_other_spin_eV": 0.37}, "ground_state": {"method": "r²SCAN+rVV10", "program": "dft", "energy_above_hull_meV_per_atom": 25, "magnetic_order": "ferromagnetic", "kind_of_order_is_decided_in_this_method": false}, "notes_on_the_results": {"notes": ["Holes, whose edge lies at Γ: 15.7 mₑ along a, 45.3 along c and 210 along b, with a harmonic mean of 33.2. Their density-of-states mass, that of one band with both spins which would hold as many carriers as all their valleys do, is 14.7 mₑ. At the edge's own wavevector, the next band of its spin lies 0.05 eV lower. Among the states within 0.1 eV of the edge, that vertical distance falls to zero. The other spin's edge lies about 0.37 eV lower.", "HSE06 puts the valence top at zone-boundary point k = (0.5, 0.5, 0), so the holes' masses may differ from these.", "The gap of these bands, 1.08 eV, is well under HSE06's, 2.62, but HSE06 can overstate the gaps of such compounds, so either may be the nearer.", "The remaining notes are on the crystal's structure and ground state.", "The magnetic order is undecided, since the lowest states are too close to rank with confidence.", "The gap depends on the order: in r²SCAN+rVV10 and on the same k-points, another state, with opposed spins and no net moment, has a gap that is 0.07 eV wider."]}, "run_times": {"this_property": ["r²SCAN+rVV10 single point with band energies, 6 runs (10 atoms, 120 k-points, spin-polarised): from 14 s (bands at 32 k-points) to 91 s (bands at 320 k-points) on 16 vCPUs, summing to 4.2 min.", "BoltzTraP2, band interpolation and Boltzmann transport (10 atoms, 8 bands, 339 irreducible k-points): 7 s on 4 vCPUs (AMD EPYC).", "Together these used 68 vCPU-minutes."]}}